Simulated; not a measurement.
{"what": "The passage of one Mo atom through monolayer h-BN with a single B vacancy, at 6% biaxial tension.", "series": ["Metals through monolayer h-BN with a single B vacancy, at 6% biaxial tension (the metal changes)", "Mo through monolayer h-BN with a single B vacancy, under biaxial tension (the strain changes)"], "method": "Plane-wave PAW DFT in our DFT code, with a smooth cutoff about 510 eV, Gaussian smearing of 0.01 eV, a dipole correction and a search for lower electronic states at each minimum and top. Structures, and every value that names no other method, are from r²SCAN+rVV10 on Γ alone, at its own lattice constant. The values of HSE06+rVV10, rev-vdW-DF2, RPBE are single points at those structures, and not their own minima or saddles. HSE06's rVV10 has our DFT code's own fitted damping. RPBE has no dispersion. The periodic cell is neutral, with one guest, and the sheet free-standing, with no substrate, metal film or field. Energies are static, with no zero-point or thermal terms, and with collinear spin and no spin–orbit coupling.", "search": "The learned potential PET-MAD-S 1.6 proposed the structures: it dropped the atom on up to ten spots of each face (or of one, where they're alike) and put it at 16 random places in the sheet, all within 2.3 Å of the defect's middle, and relaxed 1 way through, of which 1 had its minima relaxed in DFT. The minima and tops given here were then relaxed in r²SCAN+rVV10, with every atom free and the cell fixed, the tops by a climbing elastic band. The atom was also dropped into the widest channel in r²SCAN+rVV10 itself. The path is the lowest over all those hops, which may be joined through copies by symmetry. Hops that looked far lower than the highest weren't climbed. No path was tried on which the atom stays behind in place of one of the sheet's, so a lower route may exist.", "lab_check": "The barriers are unchecked, as we found no measured one for a metal's passage through a known opening. Against related measurements, mostly on supported sheets or bulk crystals, r²SCAN+rVV10 missed two of our marks. Taking a top under the free atom's energy plus 0.3 eV as passable, it gave 4 of 5 reported outcomes (3 of them inferred with DFT's help), but not the only one that was blocked, Au at bilayer silica. For K on graphene it gave a binding 46% (0.46 eV) stronger, and a height just over 7% lower, than those on graphite, against marks of 25% and 7%. It met our marks on 6 bond lengths in graphene's holes (1.2% off on average; 4 are EXAFS fits of N-doped carbon powders) and on adatoms' sites and magnetism (5 of 6 right, but not Co's site).", "known_errors": "The search can miss a lower path or minimum. A second one, with other random starts and twice the effort, moved 5 of 58 random cases' barriers by over 0.1 eV: one down by 0.4 eV (53%), and four up by 8 to 14%. Another learned potential led DFT to a barrier over 0.1 eV lower in 2 of 27 (by 4 to 5%), and to such a deeper minimum in 1 of 28 (by 7% of its binding). Cells about twice as large moved 10 barriers by 0.05 eV on average (1.5% of their mean, but 45% of the smallest), and their binding energies by up to 7%, though the cases that depend most on the k-mesh weren't among them. In 4 cases VASP, on the same structures, differed by up to 0.02 eV in the barrier (at most 8%) and up to 0.13 eV in the binding energy (29% of that one).", "definitions": "A minimum counts if the guest has pulled none of the sheet's atoms from its place and lies within 3.1 Å of the defect's axis, or else only where no other was found. A landing is the lowest such one that an atom dropped from that side relaxed into, which can lie within the sheet, or at which the proposed paths stopped at over 0.5 Å from the middle on that side, if the way from there has the same top. A barrier is the path's top over that landing, so it leaves out the energy to get away again afterwards. The binding energy is the free atom's and the empty sheet's, less that of the deepest minimum that counts, which needn't lie on the path. A height is over the sheet's middle plane, as that lies about the atom. The solid metal is bcc Mo.", "empty_sheet": {"cell": "N36B35", "unstrained_lattice_constant_A": 2.499, "faces_are_alike": true, "widest_straight_channel_radius_to_the_nuclei_A": 1.88, "buckling_A": 0.0, "cell_moment_muB": {"r²SCAN+rVV10": 1.0, "HSE06+rVV10": 1.0, "rev-vdW-DF2": 1.0, "RPBE": 1.0}, "highest_filled_and_lowest_empty_level_from_the_upper_vacuum_eV": {"r²SCAN+rVV10": [-6.23, -4.73], "HSE06+rVV10": [-6.78, -4.36]}, "about": "This is the lowest form that was found from starts near the plain cut. One whose atoms have hopped to other sites could be lower.", "largest_move_as_the_opening_relaxed_A": 0.36}, "free_atom_moment_muB": {"r²SCAN+rVV10": 6.0, "HSE06+rVV10": 6.0, "rev-vdW-DF2": 6.0, "RPBE": 6.0}, "outcome": "In r²SCAN+rVV10 the opening holds the atom 9.3 eV more tightly than the perfect sheet does, so getting away costs more than passing.", "energies": {"barrier_from_above_eV": {"r²SCAN+rVV10": 0.54, "HSE06+rVV10": 0.43, "rev-vdW-DF2": 0.45, "RPBE": 0.6}, "binding_energy_eV": {"r²SCAN+rVV10": 9.63, "HSE06+rVV10": 9.87, "rev-vdW-DF2": 10.19, "RPBE": 9.05}, "top_over_the_free_atom_eV": {"r²SCAN+rVV10": -9.09, "HSE06+rVV10": -9.44, "rev-vdW-DF2": -9.74, "RPBE": -8.45}, "deepest_minimum_over_the_solid_metal_eV": {"r²SCAN+rVV10": -3.64}, "top_over_the_solid_metal_eV": {"r²SCAN+rVV10": -3.1}, "deepest_minimum_over_an_adatom_on_the_perfect_sheet_eV": {"r²SCAN+rVV10": -9.33, "HSE06+rVV10": -9.6, "rev-vdW-DF2": -9.87, "RPBE": -9.15}, "top_over_an_adatom_on_the_perfect_sheet_eV": {"r²SCAN+rVV10": -8.8, "HSE06+rVV10": -9.17, "rev-vdW-DF2": -9.42, "RPBE": -8.55}}, "agreement": {"barrier_from_above": "The 4 functionals span 0.17 eV (31% of r²SCAN+rVV10's value), and agree on the sign.", "binding_energy": "The 4 functionals span 1.14 eV (12% of r²SCAN+rVV10's value), and agree on the sign.", "top_over_the_free_atom": "The 4 functionals span 1.29 eV (14% of r²SCAN+rVV10's value), and agree on the sign."}, "rates": {"about": "log₁₀ of the passages a second of an atom at the upper landing, by Arrhenius's law with an assumed, and not calculated, attempt frequency of 10¹³ per second. It leaves out getting away on the far side, and the atom's leaving by easier ways.", "at_100_C": {"r²SCAN+rVV10": 5.7, "HSE06+rVV10": 7.2, "rev-vdW-DF2": 6.9, "RPBE": 4.9, "spread_in_decades": 2.3}, "at_400_C": {"r²SCAN+rVV10": 9.0, "HSE06+rVV10": 9.8, "rev-vdW-DF2": 9.6, "RPBE": 8.5, "spread_in_decades": 1.3}}, "landing_from_above": {"height_A": 0.83, "nearest_neighbours_A": {"N": [1.96, 1.96, 1.96]}, "guest_hirshfeld_moment_muB": 2.55, "guest_bader_charge_e": 1.48, "largest_move_of_a_sheet_atom_A": 0.15, "cell_moment_muB": {"r²SCAN+rVV10": 3.0, "HSE06+rVV10": 3.0, "rev-vdW-DF2": 3.0, "RPBE": 3.0}, "highest_filled_and_lowest_empty_level_from_the_upper_vacuum_eV": {"r²SCAN+rVV10": [-4.53, -2.16], "HSE06+rVV10": [-5.22, -1.99]}}, "top_of_the_path": {"height_A": -0.0, "nearest_neighbours_A": {"N": [1.91, 1.91, 1.91]}, "guest_hirshfeld_moment_muB": 2.43, "guest_bader_charge_e": 1.53, "largest_move_of_a_sheet_atom_A": 0.09, "cell_moment_muB": {"r²SCAN+rVV10": 3.0, "HSE06+rVV10": 3.0, "rev-vdW-DF2": 3.0, "RPBE": 3.0}, "highest_filled_and_lowest_empty_level_from_the_upper_vacuum_eV": {"r²SCAN+rVV10": [-4.2, -2.37], "HSE06+rVV10": [-4.85, -2.21]}, "energy_of_bending_the_sheet_alone_eV": 0.5}, "path": {"about": "From above to below, in r²SCAN+rVV10. Energies count from the landing from above, and the images' include the smearing's entropy.", "steps": [{"minimum_eV": 0.0, "height_A": 0.83, "nearest_neighbours_A": {"N": [1.96, 1.96, 1.96]}}, {"hop": "climbed", "top_eV": 0.54, "images_height_A": [0.83, 0.56, -0.0, -0.54, -0.83], "images_eV": [0.0, 0.16, 0.54, 0.17, 0.0], "images_cell_moment_muB": [3.0, 3.0, 3.0, 3.0, 3.0]}, {"minimum_eV": 0.0, "height_A": -0.83, "nearest_neighbours_A": {"N": [1.96, 1.96, 1.96]}}], "crosses_this_far_from_the_axis_A": 0.0}, "structures": {"about": "Cartesian positions in Å, from r²SCAN+rVV10, of the guest and of 24 of the sheet's atoms about its way.", "cell": [[15.896, 0.0, 0.0], [-7.948, 13.767, 0.0], [0.0, 0.0, 14.0]], "empty": ["N 1.64 -0.95 0.00", "B -1.37 2.37 0.00", "N -0.01 1.89 0.00", "N -1.35 3.90 0.00", "B 1.37 -2.38 0.00", "N 2.70 -3.12 0.00", "B 2.74 0.00 0.00", "N 4.05 -0.78 0.00", "B 1.37 2.37 0.00", "N 2.67 1.54 0.00", "B 0.00 4.64 0.00", "N 1.35 3.89 0.00", "B 4.01 -2.32 0.00", "B 3.99 2.30 0.00", "N -4.04 -0.78 0.00", "B -4.01 -2.32 0.00", "N -2.70 -3.11 0.00", "B -2.73 0.00 0.00", "N -1.63 -0.94 0.00", "B -3.99 2.31 0.00", "N -2.67 1.54 0.00", "B 0.00 -4.61 0.00", "B -1.36 -2.37 0.00", "N 0.00 -3.09 0.00"], "landing_from_above": ["Mo 0.00 0.00 0.89", "N 1.56 -0.90 0.12", "B -1.35 2.41 0.03", "N 0.00 1.81 0.12", "N -1.35 3.91 -0.02", "B 1.41 -2.37 0.03", "N 2.71 -3.12 -0.01", "B 2.76 -0.04 0.03", "N 4.06 -0.78 -0.01", "B 1.35 2.41 0.03", "N 2.67 1.54 0.04", "B 0.00 4.64 -0.02", "N 1.35 3.91 -0.02", "B 4.02 -2.32 -0.02", "B 3.99 2.30 0.01", "N -4.06 -0.78 -0.02", "B -4.02 -2.32 -0.02", "N -2.71 -3.12 -0.01", "B -2.76 -0.04 0.03", "N -1.56 -0.90 0.12", "B -3.99 2.30 0.01", "N -2.67 1.54 0.04", "B 0.00 -4.60 0.01", "B -1.41 -2.37 0.03", "N 0.00 -3.08 0.04"], "top_of_the_path": ["Mo 0.00 0.00 0.00", "N 1.65 -0.95 0.00", "B -1.36 2.45 0.00", "N 0.00 1.91 0.00", "N -1.36 3.94 0.00", "B 1.44 -2.40 0.00", "N 2.73 -3.15 0.00", "B 2.80 -0.05 0.00", "N 4.09 -0.79 0.00", "B 1.36 2.45 0.00", "N 2.67 1.54 0.00", "B 0.00 4.67 0.00", "N 1.36 3.94 0.00", "B 4.04 -2.33 0.00", "B 3.99 2.30 0.00", "N -4.09 -0.79 0.00", "B -4.04 -2.33 0.00", "N -2.73 -3.15 0.00", "B -2.80 -0.05 0.00", "N -1.65 -0.95 0.00", "B -3.99 2.30 0.00", "N -2.67 1.54 0.00", "B 0.00 -4.61 0.00", "B -1.44 -2.40 0.00", "N 0.00 -3.09 0.00"]}, "run_times": ["relaxation with r²SCAN+rVV10 in our DFT code (2 atoms): 4 s on 8 vCPUs (AMD EPYC).", "starting structures, relaxed by the learned potential PET-MAD-S 1.6 (71 atoms): 71 s on 4 vCPUs (AMD EPYC).", "r²SCAN+rVV10 relaxations in our DFT code, with searches for lower electronic states, 17 runs (71 to 72 atoms): 69 to 244 s each on 16 vCPUs (AMD EPYC).", "a search for resting places and paths, by the learned potential PET-MAD-S 1.6 (72 atoms): 119 s on 8 vCPUs (AMD EPYC).", "r²SCAN+rVV10 climbing elastic band in our DFT code, with a search for lower electronic states at its top (72 atoms): 308 s on 16 vCPUs (AMD EPYC).", "single points in our DFT code, with searches for lower electronic states, by r²SCAN+rVV10, rev-vdW-DF2, RPBE, 4 runs (1 to 72 atoms): 44 to 202 s each on 16 vCPUs (AMD EPYC, Intel Xeon).", "HSE06+rVV10 single point in our DFT code, started from r²SCAN+rVV10's, with searches for lower electronic states, 4 runs (1 to 72 atoms): 12 to 25 s each on one H200.", "single points in our DFT code, with searches for lower electronic states, by r²SCAN+rVV10 (71 atoms): 69 s on 16 vCPUs (AMD EPYC).", "r²SCAN+rVV10 relaxation of the solid metal in our DFT code (1 atoms): 9 s on 8 vCPUs (AMD EPYC)."]}